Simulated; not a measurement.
{"formula": "NbRuTe2", "space_group": "P2_1/c", "property": "plasma frequency and Fermi velocity", "method": {"name": "r²SCAN+rVV10", "program": "The DFT code and BoltzTraP2 26.3.1", "known_error": "In our tests on 28 metals, its plasma frequencies missed the measured ones by 13% in the median and were mostly too high, most of all in the magnets Fe and FeSn, at 1.7 and 2.6 times the measured."}, "notes": ["BoltzTraP2 interpolated the bands from 3184 irreducible k-points. The sums over the Fermi surface are at 300 K, without spin–orbit coupling. The plasma frequency is Drude's, unscreened. All electrons are taken to have one mean free path λ, which isn't calculated. Correlations that make electrons heavier are left out."], "values": {"plasma_frequency_eV": 1.75, "rms_fermi_velocity_1e5_m_per_s": 1.85, "resistivity_times_mean_free_path_1e-16_ohm_m2": 32.3, "lowest_plasma_frequency_eV": 1.27, "highest_plasma_frequency_eV": 2.02, "resistivity_times_mean_free_path_along_best_axis_1e-16_ohm_m2": 25.7, "resistivity_times_mean_free_path_along_worst_axis_1e-16_ohm_m2": 54.2}, "structure": {"cell": {"a": 8.324, "b": 6.33, "c": 8.11, "beta": 116.58}, "sites": [["Ru", "4e", 0.1089, 0.1551, 0.0566], ["Nb", "4e", 0.0267, 0.5331, 0.8249], ["Te", "4e", 0.2358, 0.7473, 0.6611], ["Te", "4e", 0.3227, 0.2488, 0.411]], "relaxed_in": "r²SCAN+rVV10", "starting_structure": "a calculated one from the Alexandria database"}, "ground_state": {"method": "r²SCAN+rVV10", "program": "dft", "energy_above_hull_meV_per_atom": 94, "magnetic_order": "none"}, "notes_on_the_results": {"notes": ["The plasma frequency is 2.02 eV at 9° from the normal to the ab plane, 1.87 along b and 1.27 at 9° from a, with a root mean square of 1.75. On their own k-mesh, these sums have 0.83 states per eV and atom at the Fermi level.", "The resistivity times λ is 25.7 × 10⁻¹⁶ Ω m² at 6° from the normal to the ab plane, 28.1 along b and 54.2 at 6° from a, with a harmonic mean of 32.3."]}, "run_times": {"this_property": ["r²SCAN+rVV10 single point with band energies, 13 runs (16 atoms, 120 k-points): from 16 s (bands at 65 k-points) to 4.7 min (bands at 436 k-points) on 16 vCPUs, summing to 18 min.", "BoltzTraP2, band interpolation and Boltzmann transport, 4 runs (16 atoms, 8 bands): from 3 s (65 irreducible k-points) to 8 s (1,176 irreducible k-points) on 4 vCPUs (AMD EPYC), summing to 17 s.", "BoltzTraP2, band interpolation and Boltzmann transport (16 atoms, 8 bands, 3,184 irreducible k-points): 26 s on 32 vCPUs (Intel Xeon).", "Together these used 5.2 vCPU-hours."]}}